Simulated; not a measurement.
{"reaction": "[La(H₂O)₉]³⁺ + F⁻ ⇌ [LaF(H₂O)₈]²⁺ + H₂O", "what": "Binding of F⁻, to give La(III) with 1 × fluoride, at a net charge of +2", "ligand": {"name": "fluoride", "as_a_neutral_molecule": "HF", "SMILES_without_its_movable_protons,_and_with_its_donors_numbered": "[F-:1]"}, "about": "An equilibrium in water at 25 °C and infinite dilution, of the sort that decides what wet etches, cleans and polishes dissolve and keep in solution. A complex here has one central atom, and is given in its lowest form found, with whatever number of bound waters that has. Ions and ligands are crossed to fill series, so many of these species would really precipitate, polymerise or react further, or form too slowly to be seen, and none of that is considered.", "series": ["Binding of F⁻, to give M(III) with 1 × fluoride, at a net charge of +2", "Binding of L, with a charge of −1, to give La(III) with 1 × L, at a net charge of +2", "Binding of F⁻, to give La(III) with n × fluoride, at a net charge of +3 − n"], "method": {"solvent": "There are two models of the water, both inside a continuum. The fuller one gives each solute 12 explicit outer waters, beyond any that are bound to its centre. The other has no outer waters. The continuum has no hydrogen bonds, and hydrates small or highly charged ions too weakly, so without outer waters a reaction that neutralises charge is often too favourable by many powers of ten.", "structures": "The learned potential OrbMol-v2, with a cheap continuum and corrections from DFT, searched the number of bound waters, the donors, the protons' places, the shape and the conformation. The lowest forms were then relaxed in B3LYP-D4 by PySCF, in C-PCM water with SMD's radii, with def2-SVP on H to F, def2-TZVP on heavier atoms (less the main groups' f functions), and diffuse functions on N, chalcogens and halogens. They were ranked by their free energy in ωB97M-V, the main method, less 8 kJ/mol for each bound water, which is our estimate of its gain from outer waters. The lowest was given outer waters, as were any close second and any likely form with one or two more bound waters, which may last only among outer ones. The lowest of those was then taken, by that method and the potential's vibrations, or by DFT's own where those were in doubt. It's used in every method. The model with no outer waters uses the form from which that cluster was begun, which needn't be its own lowest. Except under its clusters, a species is described below as it is with no outer waters.", "outer_waters": "The learned potential searched about 250 arrangements of the outer waters on that form, and B3LYP-D4 relaxed the whole of the likeliest cluster in which the solute keeps its protons and ligands. Its vibrations are from one-sided differences of DFT's forces, less the potential's estimate of their anharmonic error. A solute X has the chemical potential of X(H₂O)₁₂, less that of (H₂O)₁₂ at a twelfth of the liquid's concentration. One minimum so stands for the liquid's many arrangements. Bound waters may come off as it relaxes, which leaves more than 12 outer ones, and those further ones are subtracted at water's own chemical potential. The solute's conformation isn't searched again among the waters, so it may keep an inner hydrogen bond that they would really open. A free ligand, or an ion with only water's ligands, usually has the mean of two or three independent searches. Any CCSD(T) value with outer waters is ωB97M-V's, plus what CCSD(T) changes in the reaction without them, in which each proton is for this counted as H₃O⁺ less H₂O. There is none if a species has another form among the waters.", "free_energies": "All methods share the terms for nuclear motion: a rigid rotor with B3LYP-D4's unscaled harmonic vibrations, from differences of its forces, with Grimme's free-rotor entropy for modes under about 100 cm⁻¹. Small imaginary wavenumbers, which waters' nearly free turns often give, count as real. The terms include the spin's multiplicity and the symmetry number, which for a complex and its clusters is that of its donors on the nearest ideal polyhedron, halved if it's chiral and its ligand isn't. A linear complex has the whole molecule's, if that is larger. Other forms, conformers and orbital degeneracy aren't counted. Solutes are at 1 mol/L, and water is the pure liquid.", "stand_ins": "So it searched again, with a closed-shell element standing in for the centre, for the forms and outer waters of [La(H₂O)₉]³⁺, and for the forms and outer waters of [LaF(H₂O)₈]²⁺. DFT relaxed both results with the real element, and the second was taken if it was clearly lower or a new form.", "energies": "Final energies are single points by PySCF, in the def2-TZVPD basis with density fitting, in SMD's continuum of water at 25 °C, with SMD18's radii for Br and I and at least 2 Å for each metal. Elements past Kr have def2's scalar-relativistic core potentials, and there is no other relativity, no spin–orbit coupling and no counterpoise correction. The second continuum is C-PCM, with 1.2 times the van der Waals radii (1.32 Å for H, and at least 2.4 Å for metals) and no surface tensions. The values in a vacuum are on the same structures. There most ions with two or more negative charges don't bind their last electrons, which only the basis holds in.", "water": "With outer waters, a water molecule's chemical potential is the step from (H₂O)₁₂ to (H₂O)₁₃, by the means of about 16 searches of each. Without them, it's that of one molecule in the continuum, at 55.34 mol/L.", "properties": "Charges, spins and Wiberg's bond orders are of ωB97M-V's orbitals in SMD, in intrinsic atomic orbitals that are built on the free atoms' Hartree–Fock orbitals. The frontier levels are that calculation's too, where the lowest empty one is often a diffuse state, and the dipole is about the centre of mass.", "tests": "Of 464 species that were searched again with twice the starts, 13 came out over 14 kJ/mol lower with outer waters, which is 2.5 powers of ten in a constant, and 13 as much higher. The largest fall was 25 kJ/mol. Of 925 searches of outer waters on ions that had several, 1 ended over 25 kJ/mol above their middle one, or the lower of two. Such a stray is left out, but wouldn't be noticed in a complex with a ligand, which nearly always has only one. In 189 reactions with no outer waters, ωB97M-V/def2-QZVPPD was 2.9 kJ/mol from the main method on average (4.2% of their free energies' mean size). In 189 reactions with no outer waters, ωB97M-V by Psi4 was 0.9 kJ/mol from the main method on average (1.3% of their free energies' mean size).", "runs": "The runs below include those on rival forms, whose warnings needn't apply to the forms that are used."}, "results": [{"model": "with 12 outer waters", "equation": "[La(H₂O)₉]³⁺ + F⁻ ⇌ [LaF(H₂O)₈]²⁺ + H₂O", "known_error": "Against 553 binding constants that were measured, or follow from measured constants, ωB97M-V's values with 12 outer waters were 2.5 powers of ten off on average (50% of their mean size), with a mean error of +1.8. The other methods' average misses were: PBE0-D3(BJ) 3.3, r²SCAN-D4 2.9, CCSD(T) 2.5 (on 131). Between like-charged cases that differ only in the ion or the ligand, the 2741 changes were off by 67% of their measured mean size, and 92% of the 1754 of a power of ten or more had the right sign. Within one oxidation state, the 2708 changes were off by 67% of their measured mean size, and 92% of the 1736 of a power of ten or more had the right sign. The check of ωB97M-V, whose marks were 2 powers of ten, 50% and 85%, was missed. For the 270 with a ligand that we class, like this one, as binding by one donor, the mean error was +0.3, with a standard deviation of 1.9. For the 51 with this case's charges, the mean error was +0.3, with a standard deviation of 2.1. For the 10 with this ion, the mean error was +0.7, with a standard deviation of 3.6. For the 44 with this ligand, the mean error was +0.1, with a standard deviation of 1.5.", "scatter": "Independent searches of one solute's outer waters scatter by about 6 kJ/mol, which here is a standard deviation of about 1.4 in the value.", "log₁₀ K of binding": {"ωB97M-V": 2.8, "PBE0-D3(BJ)": 3.2, "r²SCAN-D4": 3.2}, "agreement": "The 3 methods agree in sign, and span 0.4, or 14% of ωB97M-V's value. They share the structures and the model of the water, whose errors aren't in that spread."}, {"model": "with no outer waters", "equation": "[La(H₂O)₉]³⁺ + F⁻ ⇌ [LaF(H₂O)₈]²⁺ + H₂O", "known_error": "Against 553 binding constants that were measured, or follow from measured constants, ωB97M-V's values with no outer waters were 9.3 powers of ten off on average (185% of their mean size), with a mean error of +9.3. The other methods' average misses were: PBE0-D3(BJ) 10.0, r²SCAN-D4 10.1, LC-ωPBE-D3(BJ) 10.4, CCSD(T) 9.1 (on 188). Between like-charged cases that differ only in the ion or the ligand, the 2741 changes were off by 121% of their measured mean size, and 93% of the 1754 of a power of ten or more had the right sign. Within one oxidation state, the 2708 changes were off by 120% of their measured mean size, and 93% of the 1736 of a power of ten or more had the right sign. The check of ωB97M-V, whose marks were 2 powers of ten, 50% and 85%, was missed. For the 270 with a ligand that we class, like this one, as binding by one donor, the mean error was +6.9, with a standard deviation of 5.1. For the 51 with this case's charges, the mean error was +10.5, with a standard deviation of 5.4. For the 10 with this ion, the mean error was +6.9, with a standard deviation of 5.5. For the 44 with this ligand, the mean error was +14.4, with a standard deviation of 3.7.", "log₁₀ K of binding": {"ωB97M-V": 14.3, "PBE0-D3(BJ)": 14.6, "r²SCAN-D4": 15.9, "LC-ωPBE-D3(BJ)": 13.4}, "agreement": "The 4 methods agree in sign, and span 2.5, or 17% of ωB97M-V's value. They share the structures and the model of the water, whose errors aren't in that spread.", "in_another_continuum": {"ωB97M-V in C-PCM": 18.7}}], "free_energy's_parts_kJ_per_mol": {"ωB97M-V energy in a vacuum": -1264.4, "ωB97M-V SMD solvation": 1185.9, "B3LYP-D4 nuclear motion, with spin and symmetry": -3.1, "total with no outer waters": -81.6, "ωB97M-V change to the model with outer waters": 65.4, "total with 12 outer waters": -16.2}, "species": [{"species": "[La(H₂O)₉]³⁺", "spin": "singlet", "coordination_number": 9, "shape": "tricapped trigonal prismatic", "bonds_to_the_centre": [{"donor": "H₂O", "B3LYP-D4_lengths_Å": [2.641, 2.646, 2.65, 2.651, 2.655, 2.655, 2.656, 2.662, 2.664], "ωB97M-V_bond_orders": [0.26, 0.25, 0.25, 0.25, 0.25, 0.25, 0.24, 0.24, 0.24]}], "ωB97M-V_charges_e": {"La": 1.75, "H₂O, on average": 0.14}, "most_positive_proton": {"on": "O", "ωB97M-V_charge_e": 0.426, "B3LYP-D4_bond_length_Å": 0.97}, "ωB97M-V_levels_eV": {"highest filled": -12.187, "lowest empty": 0.184}, "ωB97M-V_dipole_D": 1.79, "ωB97M-V_SMD_solvation_energy_kJ_per_mol": -1807.2, "B3LYP-D4_zero_point_energy_kJ_per_mol": 554.2, "symmetry_number": 6, "searched": {"relaxations by the learned potential": 528, "constitutions ranked by DFT": 21, "forms that DFT began to relax": 13}, "other_forms": [{"form": "[La(H₂O)₈]³⁺", "spin": "singlet", "shape": "square antiprismatic", "donors": {"H₂O": 8}, "free_energy_above_it_with_no_outer_waters_kJ_per_mol": {"ωB97M-V": 7.3, "PBE0-D3(BJ)": 3.0, "r²SCAN-D4": 10.3, "LC-ωPBE-D3(BJ)": 1.9}}, {"form": "[La(H₂O)₁₀]³⁺", "spin": "singlet", "shape": "bicapped square antiprismatic", "donors": {"H₂O": 10}, "free_energy_above_it_with_no_outer_waters_kJ_per_mol": {"ωB97M-V": 26.3, "PBE0-D3(BJ)": 30.6, "r²SCAN-D4": 25.0, "LC-ωPBE-D3(BJ)": 33.5}}], "forms_compared_with_outer_waters": {"about": "Each is from its own search, and as DFT left it. Their free energies are by ωB97M-V and the learned potential's vibrations, and are unsure by about 10 kJ/mol. ", "forms": [{"form": "[La(H₂O)₉]³⁺", "spin": "singlet", "shape": "capped square antiprismatic", "donors": {"H₂O": 9}, "free_energy_kJ_per_mol": 0}, {"form": "[La(H₂O)₈]³⁺", "spin": "singlet", "shape": "dodecahedral", "donors": {"H₂O": 8}, "free_energy_kJ_per_mol": 6}]}, "its_clusters_with_outer_waters": [{"hydrogen_bonds_given_to_the_outer_waters": 17, "hydrogen_bonds_taken_from_them": 7, "ωB97M-V_charge_on_them_e": 0.63, "B3LYP-D4_bonds_to_the_centre_Å": {"H₂O": [2.608, 2.65, 2.668, 2.682, 2.689, 2.706, 2.726, 2.734, 2.77]}, "ωB97M-V_chemical_potential_less_that_with_no_outer_waters_kJ_per_mol": 7.0}, {"hydrogen_bonds_given_to_the_outer_waters": 17, "hydrogen_bonds_taken_from_them": 4, "ωB97M-V_charge_on_them_e": 0.75, "B3LYP-D4_bonds_to_the_centre_Å": {"H₂O": [2.608, 2.616, 2.645, 2.663, 2.668, 2.675, 2.704, 2.715, 2.719]}, "ωB97M-V_chemical_potential_less_that_with_no_outer_waters_kJ_per_mol": -7.0}]}, {"species": "F⁻", "spin": "singlet", "ωB97M-V_most_negative_donor's_charge_e": -1.0, "ωB97M-V_levels_eV": {"highest filled": -10.196, "lowest empty": 3.901}, "ωB97M-V_dipole_D": 0.0, "ωB97M-V_SMD_solvation_energy_kJ_per_mol": -358.7, "B3LYP-D4_zero_point_energy_kJ_per_mol": 0.0, "symmetry_number": 1, "its_clusters_with_outer_waters": [{"hydrogen_bonds_given_to_the_outer_waters": 0, "hydrogen_bonds_taken_from_them": 5, "ωB97M-V_charge_on_them_e": -0.36, "ωB97M-V_chemical_potential_less_that_with_no_outer_waters_kJ_per_mol": -73.5}, {"hydrogen_bonds_given_to_the_outer_waters": 0, "hydrogen_bonds_taken_from_them": 4, "ωB97M-V_charge_on_them_e": -0.35, "ωB97M-V_chemical_potential_less_that_with_no_outer_waters_kJ_per_mol": -68.4}, {"hydrogen_bonds_given_to_the_outer_waters": 0, "hydrogen_bonds_taken_from_them": 4, "ωB97M-V_charge_on_them_e": -0.33, "ωB97M-V_chemical_potential_less_that_with_no_outer_waters_kJ_per_mol": -70.5}]}, {"species": "[LaF(H₂O)₈]²⁺", "spin": "singlet", "coordination_number": 9, "shape": "capped square antiprismatic", "bonds_to_the_centre": [{"donor": "F", "B3LYP-D4_lengths_Å": [2.382], "ωB97M-V_bond_orders": [0.41]}, {"donor": "H₂O", "B3LYP-D4_lengths_Å": [2.648, 2.652, 2.659, 2.661, 2.662, 2.697, 2.712, 2.75], "ωB97M-V_bond_orders": [0.25, 0.24, 0.24, 0.24, 0.24, 0.23, 0.21, 0.2]}], "ωB97M-V_charges_e": {"La": 1.72, "F": -0.69, "H₂O, on average": 0.12}, "most_positive_proton": {"on": "O", "ωB97M-V_charge_e": 0.426, "B3LYP-D4_bond_length_Å": 0.97}, "ωB97M-V_levels_eV": {"highest filled": -11.716, "lowest empty": 0.264}, "ωB97M-V_dipole_D": 6.97, "ωB97M-V_SMD_solvation_energy_kJ_per_mol": -949.2, "B3LYP-D4_zero_point_energy_kJ_per_mol": 496.2, "symmetry_number": 1, "searched": {"relaxations by the learned potential": 528, "constitutions ranked by DFT": 30, "forms that DFT began to relax": 17}, "other_forms": [{"form": "[LaF(H₂O)₇]²⁺", "spin": "singlet", "shape": "dodecahedral", "donors": {"F": 1, "H₂O": 7}, "free_energy_above_it_with_no_outer_waters_kJ_per_mol": {"ωB97M-V": -4.6, "PBE0-D3(BJ)": -7.9, "r²SCAN-D4": -0.4, "LC-ωPBE-D3(BJ)": -10.7}}, {"form": "[LaF(H₂O)₆]²⁺", "spin": "singlet", "shape": "capped trigonal prismatic", "donors": {"F": 1, "H₂O": 6}, "free_energy_above_it_with_no_outer_waters_kJ_per_mol": {"ωB97M-V": -5.2, "PBE0-D3(BJ)": -12.2, "r²SCAN-D4": 0.9, "LC-ωPBE-D3(BJ)": -16.0}}], "B3LYP-D4_harmonic_wavenumbers_cm⁻¹": "16i 20 28 39 52 54 64 66 74 80 86 90 95 99 102 105 110 116 121 130 139 176 193 204 209 212 222 229 236 246 252 253 267 270 282 295 300 322 346 356 360 363 365 384 386 390 532 619 1552 1565 1566 1568 1568 1568 1569 1571 3584 3671 3758 3760 3760 3761 3761 3762 3814 3818 3837 3838 3838 3839 3840 3841", "B3LYP-D4_atoms_Å": "La 0.000 0.000 0.000; F -1.654 -1.326 1.087; O -1.641 2.086 -0.204; O 0.462 -2.315 -1.208; O -0.829 0.830 2.445; O -2.197 -0.819 -1.437; O 0.181 0.946 -2.478; O 2.540 -0.110 -0.901; O 1.355 2.204 0.621; O 1.575 -1.078 1.835; H -2.056 2.220 -1.071; H -2.374 2.090 0.431; H 1.053 -2.934 -0.751; H -0.339 -2.827 -1.404; H -1.358 0.015 2.544; H -0.185 0.812 3.170; H -2.822 -0.105 -1.636; H -2.486 -1.184 -0.574; H 1.067 0.836 -2.859; H -0.424 0.547 -3.124; H 2.713 -0.907 -1.427; H 3.214 -0.122 -0.203; H 2.262 2.073 0.942; H 0.933 2.776 1.281; H 1.133 -1.439 2.620; H 2.177 -1.779 1.538", "forms_compared_with_outer_waters": {"about": "Each is from its own search, and as DFT left it. Their free energies are by ωB97M-V and the learned potential's vibrations, and are unsure by about 10 kJ/mol. ", "forms": [{"form": "[LaF(H₂O)₈]²⁺", "spin": "singlet", "shape": "tricapped trigonal prismatic", "donors": {"F": 1, "H₂O": 8}, "free_energy_kJ_per_mol": 0}, {"form": "[LaF(H₂O)₇]²⁺", "spin": "singlet", "shape": "dodecahedral", "donors": {"F": 1, "H₂O": 7}, "free_energy_kJ_per_mol": 30}]}, "its_clusters_with_outer_waters": [{"hydrogen_bonds_given_to_the_outer_waters": 13, "hydrogen_bonds_taken_from_them": 7, "ωB97M-V_charge_on_them_e": 0.42, "B3LYP-D4_bonds_to_the_centre_Å": {"F": [2.502], "H₂O": [2.621, 2.638, 2.656, 2.678, 2.679, 2.696, 2.708, 2.823]}, "ωB97M-V_chemical_potential_less_that_with_no_outer_waters_kJ_per_mol": -14.4}], "the_first_cluster's_B3LYP-D4_atoms_Å": "La 0.000 0.000 0.000; F -1.580 -1.550 1.167; O -0.099 2.639 -0.443; O 0.127 -2.392 -1.264; O -1.464 0.841 2.263; O -2.435 0.611 -0.751; O 0.109 0.334 -2.673; O 2.538 0.033 -0.857; O 1.359 1.430 1.779; O 1.361 -1.513 1.679; H -0.374 2.874 -1.363; H -0.766 3.044 0.164; H 0.143 -3.073 -0.558; H -0.721 -2.555 -1.748; H -1.832 -0.066 2.260; H -0.805 0.857 2.974; H -2.674 1.089 -1.578; H -3.063 -0.139 -0.687; H 0.858 -0.197 -3.008; H -0.670 0.004 -3.184; H 2.607 -0.556 -1.643; H 3.158 -0.336 -0.184; H 2.308 1.365 2.040; H 1.226 2.364 1.558; H 1.101 -2.453 1.617; H 2.338 -1.472 1.576; O -2.319 -2.741 -2.479; H -2.568 -3.620 -2.801; H -2.931 -2.532 -1.727; O -2.038 3.396 1.331; H -1.809 4.042 2.016; H -1.976 2.520 1.770; O 2.102 -1.634 -2.967; H 2.618 -2.248 -3.509; H 1.471 -2.170 -2.431; O -0.575 2.996 -3.116; H -1.523 2.764 -3.224; H -0.140 2.117 -3.146; O -0.169 -3.765 1.136; H -0.862 -3.071 1.266; H -0.523 -4.593 1.488; O 4.474 3.533 0.816; H 3.821 3.299 0.103; H 5.335 3.573 0.373; O 4.031 1.445 2.445; H 4.275 1.645 3.361; H 4.301 2.233 1.898; O -3.076 1.760 -3.178; H -2.862 0.921 -3.652; H -3.993 1.978 -3.403; O 4.010 -0.945 1.228; H 4.189 -0.117 1.741; H 4.833 -1.455 1.209; O -3.665 -1.851 -0.325; H -4.479 -2.140 0.114; H -2.945 -1.850 0.361; O 2.657 2.789 -1.056; H 1.740 2.945 -0.747; H 2.715 1.805 -1.062; O -2.054 -0.586 -4.089; H -2.234 -1.427 -3.595; H -1.896 -0.838 -5.011"}], "run_times": ["a search by a learned potential (OrbMol-v2, with a cheap continuum), with single points by B3LYP-D4 in C-PCM water in PySCF, 3 runs (3 to 31 atoms): 18 to 610 s each on 8 vCPUs (AMD EPYC).", "relaxation of the likeliest forms by B3LYP-D4 in C-PCM water, in PySCF, 9 runs (17 to 31 atoms): 204 to 1,680 s each on 8 vCPUs (AMD EPYC, Intel Xeon).", "a search by a learned potential (OrbMol-v2, with a cheap continuum), with single points and forces by B3LYP-D4 in C-PCM water in PySCF, 2 runs (29 to 31 atoms): 472 to 662 s each on 8 vCPUs (AMD EPYC).", "a search by a learned potential (OrbMol-v2, with a cheap continuum and a closed-shell stand-in for the centre), with single points by B3LYP-D4 in C-PCM water in PySCF, 2 runs (26 to 28 atoms): 480 to 523 s each on 8 vCPUs (AMD EPYC).", "a search by a learned potential (OrbMol-v2, with a cheap continuum and a closed-shell stand-in for the centre), with single points and forces by B3LYP-D4 in C-PCM water in PySCF, 2 runs (26 to 31 atoms): 455 to 533 s each on 8 vCPUs (AMD EPYC, Intel Xeon).", "relaxation of the likeliest forms by B3LYP-D4 in C-PCM water, in PySCF (3 atoms): 17 s on 4 vCPUs (AMD EPYC).", "vibrations by B3LYP-D4 in C-PCM water, in PySCF (3 atoms): 5 s on 4 vCPUs (AMD EPYC).", "def2-TZVPD single points in PySCF, in four functionals in SMD water, and in ωB97M-V also in C-PCM and a vacuum, 15 runs (1 to 28 atoms): 8 to 857 s each on 4 vCPUs (AMD EPYC, Intel Xeon).", "def2-TZVPD single points in PySCF, with no result as it ran out of memory, 2 runs: 41 to 49 s each on 4 vCPUs (AMD EPYC, Intel Xeon).", "def2-TZVPD single points in PySCF, in four functionals in SMD water, and in ωB97M-V also in C-PCM and a vacuum, 2 runs (31 atoms): 718 to 773 s each on 8 vCPUs (AMD EPYC, Intel Xeon).", "vibrations by B3LYP-D4 in C-PCM water, in PySCF, 7 runs (20 to 31 atoms): 424 to 1,394 s each on 16 vCPUs (AMD EPYC, Intel Xeon).", "a search of outer waters by a learned potential (OrbMol-v2, with a cheap continuum), 9 runs (37 to 64 atoms): 409 to 1,627 s each on 32 vCPUs (AMD EPYC, Intel Xeon).", "relaxation with outer waters by B3LYP-D4 in C-PCM water, in PySCF, 15 runs (37 to 64 atoms): 219 to 1,369 s each on 16 vCPUs (AMD EPYC, Intel Xeon).", "a search of outer waters by a learned potential (OrbMol-v2, with a cheap continuum), with a closed-shell stand-in for the centre, 6 runs (59 to 64 atoms): 1,255 to 3,139 s each on 32 vCPUs (AMD EPYC, Intel Xeon).", "def2-TZVPD single points in PySCF, in three functionals in SMD water, 6 runs (59 to 64 atoms): 731 to 1,331 s each on 32 vCPUs (AMD EPYC, Intel Xeon).", "vibrations with outer waters by B3LYP-D4 in C-PCM water, in PySCF, 12 runs (37 to 64 atoms): 590 to 3,104 s each on 32 vCPUs (AMD EPYC, Intel Xeon).", "single point by B3LYP-D4 in C-PCM water, in PySCF (1 atoms): 10 s on 4 vCPUs (AMD EPYC).", "def2-TZVPD single points in PySCF, in three functionals in SMD water, 3 runs (37 atoms): 510 to 528 s each on 8 vCPUs (AMD EPYC)."]}